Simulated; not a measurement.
{"film": "amorphous In–Ga oxide (In:Ga = 1:5)", "defect": "one added H", "method": "Plane-wave PAW DFT in VASP 6.6.1, with the potentials In_d, Ga_d_GW, Zn, O and H, at 450 eV, in a periodic amorphous cell of about 72 metal atoms, made self-consistent at the one k-point (¼, ¼, ¼). Each run begins with a rough one in PBEsol, which in a charged cell gives a BRMIX warning, as it starts from neutral atoms. Every run is a single point at a structure that r²SCAN relaxed in our DFT code, in a cell that a learned potential had quenched. A defect's structure is a minimum from a search about one site. It needn't be the lowest there, nor its charge the stable one. The cell has one defect for about 100 O, and a uniform background cancels any charge. Its O are matched to the perfect film's by the least movement, which also names any vacant site, and a distance from the defect is from the nearest of that site and its H. r²SCAN and LAK are meta-GGAs, and HSE06 is a screened hybrid. A shift is a core electron's binding energy, as XPS sees it, less its element's mean in the perfect cell. An initial-state shift has no hole, and is that of the depth of r²SCAN's 1s level, for the metals too. A shift with the hole comes from the cost in total energy of taking an electron from one atom's O 1s, In 3d, Ga 2p or Zn 2p shell and out of the cell, while the valence electrons relax, without spin, and the atoms and the other core electrons are held. That cost less the 1s level's depth is set against its mean over eight O, or two atoms of that metal, drawn at random from the perfect cell, and the difference is added to the initial-state shift. A defect's cell is aligned with the perfect one on the levels of the half of the atoms that lie furthest from the defect. The atoms described are any hydroxyl's O, the nearest metal to any H on metal and, where electrons are trapped, the nearby metal or pair of metals whose spheres gain most s electrons in r²SCAN. Beside an H, those must also match the metals that hold the electrons in our DFT code. If that leaves no O or no metal, the most changed one is added, which is that within 4 Å whose 1s level the defect moves most, up or down. In, Ga and Zn count as bonded to O within 2.65, 2.35 and 2.5 Å, and to H within 2.45, 2.2 and 2.25, and H to O within 1.3.", "film's_making": "The film is modelled by 8 cubic, periodic and stoichiometric cells of 180 atoms, with no surface and no hydrogen of their own. A learned potential cooled each from a melt, at 10 K/ps from 1,900 to 700 K, at no pressure. r²SCAN relaxed the cells to zero pressure, though a cube keeps a shear stress of about 1 GPa, and aged them: it put a vacancy (neutral, and +2) or a proton at each O, or a hydride beside each metal atom, relaxed, undid that and relaxed again, and kept any form that was over 0.04 eV lower with no O–O or metal–metal bond. A wider search can still find lower ones. A sputtered or ALD film isn't made so, and its structure may differ.", "known_errors": "An initial-state shift can have the wrong sign beside a defect: in our first 450 or so defects, r²SCAN's hole added 0.4 to 1.0 eV at a hydroxyl, and took 0.3 to 1.0 eV from a metal with trapped electrons, 0.2 ± 0.1 from a hydride's metal and 0.1 ± 0.2 from an O beside a vacancy. Beside a charged defect that was alone, with no free carriers, the shifts would be roughly 0.2 eV higher for each positive charge and lower for each negative one, which can be 100% of them, and that isn't added. The few drawn atoms leave the zero of the shifts with a hole unsure by about 0.04 eV, or 8% of a shift of 0.5 eV. In five defects' cells, a cutoff of 600 eV or four k-points moved r²SCAN's shifts by at most 0.01 eV, or 2% of their mean size. Between gases, such shifts were within about 5% of those of PySCF with all electrons, though each metal had only two or three gases. No larger cell was tried, and no second code has repeated a film.", "lab_check": "Against hydroxyls' measured O 1s shifts in eight crystalline hydroxides and oxyhydroxides, r²SCAN's were 14% (0.16 eV) off on average, mostly too small, which passes our bar of 25%. LAK's and HSE06's were 12% off. In amorphous InGaZnO₄, ZnGa₂O₄ and ZnAl₂O₄, seven separations of O 1s from a metal's line, less the same in that metal's own oxide, were 92% (0.23 eV) off in r²SCAN, which misses that bar, though the sources themselves scatter by 0.1 to 0.3 eV. The shifts of metal–metal bonds in GaSe and InSe had the right sign and were 33% too small, but are too few for a test. No shift at a vacancy or a hydride was checked.", "series": "XPS shifts: added H atoms in amorphous In–Ga oxide (In:Ga = 1:5)", "cell": {"name": "cell 5, site 119", "atoms_with_no_defect": "In12 Ga60 O108", "side_Å": 12.96, "film's_density_g/cm³": 5.5}, "charge": "+1", "hydrogen_is": "a hydroxyl", "atoms_within_4_Å_of_the_defect_or_described_below,_by_their_numbers_in_this_cell,_xyz_in_Å": "H 180: 0.00 0.00 0.00; O 131: 0.04 -0.76 -0.63; O 114: -0.64 1.36 0.95; Ga 51: -1.57 -1.89 -0.27; O 82: 2.10 0.14 1.49; Ga 70: 0.74 1.36 2.09; O 123: -2.39 -0.75 1.03; In 9: -0.72 0.08 -2.66; Ga 12: -0.87 2.60 -0.37; In 8: 1.86 -1.53 -1.65; O 160: -0.48 2.07 -2.16; O 173: -2.24 -1.03 -1.77; O 101: -0.11 0.11 3.28; O 178: -2.61 1.90 -0.81; Ga 61: -1.78 -0.73 2.83; O 94: 2.19 -2.66 0.04; O 81: 1.19 -0.31 -3.22; O 174: 0.85 3.36 0.11; Ga 55: -3.41 0.62 0.18; O 119: -0.75 -3.37 0.46; O 158: 3.32 0.05 -1.24; Ga 56: 3.63 0.61 0.49; Ga 46: 2.21 -1.29 2.70; Ga 69: 0.93 -3.51 1.13; O 113: 0.97 -2.68 2.80", "atoms": [{"line": "O 1s of atom 131", "is": "a hydroxyl's O", "neighbours_(and_how_many_O_each_metal_has)": "Ga at 2.00 Å (5 O), In at 2.22 Å (6 O), In at 2.32 Å (5 O); H at 0.991 Å", "from_the_defect_Å": 0.99, "in_the_perfect_film": "Ga at 1.84 Å (4 O), In at 2.10 Å (6 O), In at 2.17 Å (5 O)", "moved_from_there_Å": 0.18, "initial-state_shift_in_r²SCAN_eV": 0.6, "of_which_the_change_from_the_perfect_film_eV": 1.49, "shift_with_the_hole_eV": {"r²SCAN": 1.01, "LAK": 1.12, "HSE06": 1.01}}, {"line": "In 3d of atom 9", "is": "the most changed metal within 4 Å", "neighbours": "O at 2.03, 2.07, 2.08, 2.14 and 2.32 Å; nearest metal Ga at 2.99 Å", "from_the_defect_Å": 2.76, "in_the_perfect_film": "O at 2.04, 2.08, 2.11, 2.17 and 2.19 Å; nearest metal Ga at 3.00 Å", "moved_from_there_Å": 0.14, "initial-state_shift_in_r²SCAN_eV": 0.27, "of_which_the_change_from_the_perfect_film_eV": 0.45, "shift_with_the_hole_eV": {"r²SCAN": 0.34, "LAK": 0.32, "HSE06": 0.37}}], "other_atoms_within_4_Å": {"columns": "the atom (and its neighbours), its distance from the defect in Å, its initial-state shift in r²SCAN, and the change in that from the perfect film, in eV", "rows": ["O 114 (Ga2) 1.78 -0.55 0.26", "Ga 51 (5 O, was 4 O) 2.47 0.27 0.38", "O 82 (Ga3) 2.58 0.54 0.02", "Ga 70 (4 O) 2.60 0.11 0.11", "O 123 (Ga3) 2.71 0.46 0.05", "Ga 12 (5 O) 2.77 -0.35 0.08", "In 8 (6 O) 2.92 -0.12 0.32", "O 160 (InGa2) 3.03 0.29 0.16", "O 173 (InGa2) 3.04 -0.02 0.25", "O 101 (Ga3) 3.29 0.41 0.04", "O 178 (Ga3) 3.33 0.17 0.11", "Ga 61 (4 O) 3.42 0.13 0.11", "O 94 (InGa2) 3.44 -0.29 0.16", "O 81 (In2Ga) 3.44 -0.34 0.33", "O 174 (Ga3) 3.46 -0.09 -0.12", "Ga 55 (4 O) 3.47 -0.15 0.07", "O 119 (InGa2) 3.48 0.17 0.06", "O 158 (InGa2) 3.55 0.22 0.08", "Ga 56 (4 O) 3.71 0.41 0.03", "Ga 46 (4 O) 3.71 0.07 -0.07", "Ga 69 (4 O) 3.81 -0.15 -0.01", "O 113 (Ga3) 3.99 0.22 0.02"]}, "initial-state_shifts_in_r²SCAN_of_the_cell's_107_O_other_than_a_hydroxyl's": {"mean_change_from_the_perfect_film_of_the_13_within_4_Å_eV": 0.11, "greatest_eV": {"here": 0.76, "at_the_same_sites_in_the_perfect_film": 0.7}, "number_over_+0.8_eV": {"here": 0, "at_the_same_sites_in_the_perfect_film": 0}}, "rough_addition_to_the_shifts_beside_the_defect_if_it_were_alone,_with_no_background_or_free_carriers,_as_a_point_charge_in_the_film's_calculated_static_permittivity_eV": 0.22, "mean_seconds_for_one_hole_on_16_vCPUs,_with_the_last_two_starting_from_r²SCAN's_orbitals": {"the start in PBEsol": 346, "r²SCAN": 527, "LAK": 666, "HSE06": 3402}, "run_times": ["r²SCAN ground state, with core levels and field gradients, in VASP, 2 runs (180 to 181 atoms): 728 to 736 s each on 16 vCPUs (AMD EPYC, Intel Xeon).", "single points with a core hole in r²SCAN, then LAK, then HSE06, in VASP, 2 runs (181 atoms): 4,747 to 5,137 s each on 16 vCPUs (AMD EPYC).", "LAK ground state, with core levels and field gradients, in VASP (181 atoms): 684 s on 16 vCPUs (Intel Xeon).", "HSE06 ground state, with core levels and field gradients, in VASP (181 atoms): 5,120 s on 16 vCPUs (AMD EPYC)."]}